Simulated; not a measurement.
{"formula": "FeCr2S4", "space_group": "Fd-3m", "property": "relaxed structure and ground state", "method": {"name": "BLYP", "program": "dft", "in_general": "The crystal is relaxed with density functional theory in a plane-wave PAW code, using BLYP, a GGA functional, with spin. DFT starts from a learned potential's guess (PET-MAD or PET-OMat) where that lies near the starting structure, and from the starting structure too where the guess goes far. A few collinear magnetic orders are tried wherever a moment survives, and the relaxation keeps the starting symmetry unless such an order lowers it. All this is at 0 K, for perfectly ordered crystals, without zero-point energy, spin–orbit coupling, a Hubbard U or long-range dispersion forces.", "caveats": ["The ground state's runs didn't search the filling of the open d or f shell, so a state of lower energy, perhaps with a gap, may have been missed."]}, "caution": "Some of these results are doubtful; see the notes after them.", "structure": {"origin_choice": 2, "cell": {"a": 10.105}, "sites": [["Fe", "8a", 0.125, 0.125, 0.125], ["Cr", "16d", 0.5, 0.5, 0.5], ["S", "32e", 0.2583, 0.2583, 0.2583]], "relaxed_in": "BLYP", "starting_structure": "a measured one from the Crystallography Open Database", "before_relaxation": {"space_group": "Fd-3m", "origin_choice": 2, "cell": {"a": 9.998}, "sites": [["Fe", "8a", 0.125, 0.125, 0.125], ["Cr", "16d", 0.5, 0.5, 0.5], ["S", "32e", 0.258, 0.258, 0.258]]}}, "values": {"volume_Å3_per_atom": 18.42, "density_g_per_cm3": 3.71, "formation_energy_eV_per_atom": -0.688, "band_gap_eV": 0.0, "magnetic_order": "ferrimagnetic", "net_spin_moment_μB_per_formula_unit": 2.0, "largest_atomic_spin_moment_μB": 3.04}, "measured": ["Measured at an unlisted temperature: a = 9.998 Å (Riedel et al., Journal of Solid State Chemistry, 1981; COD 9012149). The relaxed volume is 3.2% larger. In the measured cell, the relaxed fractional coordinates put every atom within 0.01 Å of its measured place."], "notes_on_the_results": {"notes": ["Relaxed FeCr₂S₄: space group Fd-3m, 14 atoms in the primitive cell, 18.42 Å³ per atom, 3.71 g/cm³", "Neighbours: Fe has 4 S at 2.33 Å [FeS₄ tetrahedron]. Cr has 6 S at 2.45 Å [CrS₆ octahedron, angles 86 to 94°]. S has 1 Fe at 2.33 Å and 3 Cr at 2.45 Å. The shortest Cr–Cr distance is 3.57 Å.", "Formation energy: −0.688 eV per atom, from ferromagnetic bcc Fe (space group Im-3m), antiferromagnetic bcc Cr (space group Im-3m) and orthorhombic S₈ (space group Fddd).", "Magnetism: ferrimagnetic, with a net moment of 2.00 μB per formula unit (μ₀M = 0.181 T). Spins are parallel out to 3.57 Å, and opposed in all of the Cr–Fe pairs at 4.19 Å and in none of the Fe–Fe pairs at 4.38 Å. The moments within atomic spheres, whose radii are about 0.4 of each atom's shortest bond and so grow with it, are Fe −3.04, Cr 2.63, S −0.10 μB.", "This is the lowest state found from 18 collinear starts. On the structure relaxed from parallel spins, rougher runs with fewer k-points give the states these energies in meV per Fe or Cr atom, by the share of pairs that are opposed: this order (none of Cr–Cr at 3.61 Å and all of Cr–Fe at 4.23 Å), −117; half of Cr–Cr at 3.61 Å and 3/4 of Cr–Fe at 4.23 Å, −84; none of Cr–Cr at 3.61 Å and half of Cr–Fe at 4.23 Å, −69; parallel, 0. With each relaxed and with the full k-points, this state lies 125 meV per Fe or Cr atom below parallel spins. The list leaves out further states, from −64 up.", "The Fe ions lie on a symmetry axis with their d level partly filled. Uniform strains that split it led to no clearly lower state, but no run started from a Jahn–Teller distortion that alternates from ion to ion. So BLYP could have missed a gap that needs such a distortion, or an order of the orbitals or charges.", "Band gap (BLYP): none, so it is a metal. The density of states at the Fermi level, averaged over about 0.1 eV, is 0.59 per eV per atom. Its spin polarisation is 100%, in favour of the majority spin. It is a half-metal: the minority spin has a gap of 0.52 eV, with the Fermi level 0.18 eV above the gap's lower edge."]}, "run_times": {"this_calculation": ["BLYP single point, 22 runs (14 atoms): from 7 s (5×5×5 k-mesh, light settings) to 41 s (4×4×4 k-mesh, spin-polarised, light settings) on 4 vCPUs (AMD EPYC), summing to 5.9 min.", "BLYP single point (28 atoms, 64 k-points, spin-polarised, light settings): 12 s on 16 vCPUs (AMD EPYC).", "BLYP relaxation, 2 runs (14 atoms, spin-polarised): 7 s (6×6×6 k-mesh, 6 steps) and 18 s (5×5×5 k-mesh, 5 steps) on 16 vCPUs (AMD EPYC).", "BLYP single point with band energies (14 atoms, 7×7×7 k-mesh, bands at 47 k-points, spin-polarised): 6 s on 16 vCPUs (AMD EPYC).", "BLYP single point with band energies (14 atoms, 7×7×7 k-mesh, bands at 2 k-points, spin-polarised): 9 s on 4 vCPUs (AMD EPYC).", "Together these used 36 vCPU-minutes."]}}